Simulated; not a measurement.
{"film": "amorphous In–Zn oxide (In:Zn = 1:1)", "defect": "none", "method": "Plane-wave PAW DFT in VASP 6.6.1, with the potentials In_d, Ga_d_GW, Zn, O and H, at 450 eV, in a periodic amorphous cell of about 72 metal atoms, made self-consistent at the one k-point (¼, ¼, ¼). Each run begins with a rough one in PBEsol, which in a charged cell gives a BRMIX warning, as it starts from neutral atoms. Every run is a single point at a structure that r²SCAN relaxed in our DFT code, in a cell that a learned potential had quenched. r²SCAN and LAK are meta-GGAs, and HSE06 is a screened hybrid. A quadrupole coupling, as NMR sees it, is C_Q = eQV_zz/h, where V_zz is the largest principal value in size of the electric field gradient at the nucleus, with the atoms at rest and no spin. η is that tensor's asymmetry, from 0 to 1, and near 1 the sign of C_Q means little. Q is 2.85783 for ²H, −25.58 for ¹⁷O, 772 for ¹¹⁵In, 107 for ⁷¹Ga and 122 for ⁶⁷Zn, in mb (Pyykkö, Mol. Phys. 116, 1328, 2018), the last good to 8%. The cores are frozen, so their polarisation is left out. Semicore r²SCAN frees the s and p shells under the metals' d shells, with their _sv_GW potentials at 520 eV. In, Ga and Zn count as bonded to O within 2.65, 2.35 and 2.5 Å, and to H within 2.45, 2.2 and 2.25, and H to O within 1.3.", "film's_making": "The film is modelled by 7 cubic, periodic and stoichiometric cells of 162 atoms, with no surface and no hydrogen of their own. A learned potential cooled each from a melt, at 10 K/ps from 1,900 to 700 K, at no pressure. 5 more of this film's cells were dropped for beginning to crystallise. r²SCAN relaxed the cells to zero pressure, though a cube keeps a shear stress of about 1 GPa, and aged them: it put a vacancy (neutral, and +2) or a proton at each O, or a hydride beside each metal atom, relaxed, undid that and relaxed again, and kept any form that was over 0.04 eV lower with no O–O or metal–metal bond. A wider search can still find lower ones. A sputtered or ALD film isn't made so, and its structure may differ.", "known_errors": "Against PySCF's r²SCAN with all electrons in 11 small molecules, the gradients at In, Ga and Zn were on average 10 to 12% too small with the usual potentials, and 2 to 4% with semicore ones, which free the next s and p shells. With either they were about 4% too small at O, and 3% too large at H. In four cells of amorphous InGaZnO₄, semicore potentials raised In's by 10%, Ga's by 9% and Zn's by 4%. No value here is corrected for that. In five defects' cells with the usual potentials, a cutoff of 600 eV or four k-points moved an element's in r²SCAN by under 1% on average. No larger cell was tried, and no second code has repeated a film.", "lab_check": "Against seven measured couplings of Zn, Ga and O in crystalline oxides and hydroxides, r²SCAN's median miss was 20%, which misses our bar of 15%, LAK's 20% and HSE06's 18%. r²SCAN's were 20 to 26% too small at three Ga, 43% at the one Zn, and up to 17% too large at three O. With semicore potentials, which we tried afterwards, its median miss was 18%. We found none at In or H, or in a film.", "series": "Quadrupole couplings: perfect cells of amorphous In–Zn oxide (In:Zn = 1:1)", "cell": {"name": "cell 6", "atoms": "In36 Zn36 O90", "side_Å": 12.78, "film's_density_g/cm³": 6.32}, "¹¹⁵In": {"columns": "the atom (and its neighbours), its shortest and longest bonds in Å, C_Q in MHz in r²SCAN, LAK, HSE06 and semicore r²SCAN, and η in r²SCAN", "rows": ["0 (5 O) 2.08 2.26 -140 -140 -148 -151 0.95", "1 (6 O) 2.12 2.30 -163 -163 -173 -177 0.58", "2 (4 O) 2.03 2.13 -319 -315 -342 -357 0.56", "3 (6 O) 2.10 2.28 144 143 151 149 0.68", "4 (5 O) 2.02 2.23 -326 -323 -347 -343 0.46", "5 (5 O) 2.07 2.24 -167 -166 -177 -184 0.86", "6 (6 O) 2.13 2.32 213 211 226 245 0.42", "7 (6 O) 2.03 2.64 -384 -381 -406 -399 0.74", "8 (5 O) 2.09 2.19 325 323 342 352 0.07", "9 (6 O) 2.10 2.35 242 240 254 249 0.30", "10 (5 O) 2.06 2.26 333 328 352 371 0.58", "11 (5 O) 2.02 2.20 314 310 332 349 0.48", "12 (6 O) 2.12 2.36 183 181 195 198 0.54", "13 (6 O) 2.11 2.30 199 197 209 220 0.45", "14 (5 O) 2.05 2.27 -301 -298 -323 -319 0.70", "15 (6 O) 2.12 2.26 -63 -61 -66 -73 0.65", "16 (6 O) 2.07 2.31 -215 -213 -226 -232 0.56", "17 (6 O) 2.13 2.27 -82 -80 -85 -91 0.62", "18 (5 O) 2.09 2.35 -130 -129 -137 -147 0.80", "19 (6 O) 2.10 2.39 -173 171 181 186 0.99", "20 (5 O) 2.11 2.18 132 131 140 158 0.89", "21 (4 O) 2.06 2.11 355 351 372 393 0.23", "22 (6 O) 2.16 2.21 175 172 184 200 0.23", "23 (5 O) 2.04 2.22 -272 -269 -286 -281 0.88", "24 (5 O) 2.07 2.40 325 322 348 362 0.38", "25 (5 O) 2.08 2.27 -160 -158 -169 -177 0.81", "26 (6 O) 2.09 2.30 -151 -149 -160 -162 0.81", "27 (5 O) 2.05 2.32 242 241 255 245 0.33", "28 (5 O) 2.08 2.18 284 281 303 323 0.43", "29 (6 O) 2.10 2.34 -266 -264 -282 -272 0.66", "30 (6 O) 2.12 2.23 -112 -111 -120 -126 0.92", "31 (6 O) 2.14 2.37 -110 -109 -116 -135 0.36", "32 (6 O) 2.11 2.29 96 94 100 94 0.38", "33 (6 O) 2.14 2.29 -77 -77 -82 -79 0.26", "34 (5 O) 2.08 2.20 145 143 153 158 0.92", "35 (6 O) 2.12 2.27 97 97 104 108 0.79"], "mean_size_of_C_Q_MHz": {"all": {"r²SCAN": 206, "LAK": 204, "HSE06": 218, "semicore r²SCAN": 224}, "the 15 with 5 O": {"r²SCAN": 240, "LAK": 237, "HSE06": 254, "semicore r²SCAN": 261}, "the 19 with 6 O": {"r²SCAN": 166, "LAK": 164, "HSE06": 175, "semicore r²SCAN": 179}}}, "⁶⁷Zn": {"columns": "the atom (and its neighbours), its shortest and longest bonds in Å, C_Q in MHz in r²SCAN, LAK, HSE06 and semicore r²SCAN, and η in r²SCAN", "rows": ["36 (4 O) 1.86 2.22 34.7 35.3 35.2 34.4 0.29", "37 (4 O) 1.92 2.01 20.3 20.6 20.7 20.4 0.83", "38 (4 O) 1.93 2.08 -20.2 -20.5 -21.1 -20.9 0.41", "39 (4 O) 1.97 2.08 31.2 31.9 31.6 33.0 0.57", "40 (4 O) 1.87 2.19 27.7 28.3 28.5 28.4 0.84", "41 (4 O) 1.95 2.09 21.8 22.1 22.4 22.6 0.93", "42 (4 O) 1.90 2.06 23.8 24.2 24.1 24.2 0.73", "43 (4 O) 2.00 2.08 24.9 25.6 25.1 26.6 0.35", "44 (4 O) 1.98 2.09 25.1 25.8 25.5 26.6 0.64", "45 (5 O) 2.00 2.32 -17.6 -18.0 -18.1 -18.2 0.47", "46 (4 O) 1.99 2.06 34.4 35.2 34.5 37.0 0.21", "47 (4 O) 1.90 2.00 17.5 17.9 17.8 17.7 0.17", "48 (4 O) 1.96 2.00 19.1 19.5 19.3 20.2 0.13", "49 (4 O) 1.96 2.05 14.9 15.2 15.1 15.2 0.42", "50 (4 O) 1.88 2.18 34.5 35.1 34.9 34.9 0.42", "51 (4 O) 1.96 2.00 21.5 21.9 21.9 21.9 0.70", "52 (6 O) 2.05 2.25 -7.4 -7.6 -7.4 -7.7 0.76", "53 (5 O) 1.94 2.23 -17.4 -17.8 -18.2 -17.5 0.31", "54 (4 O) 1.97 2.02 -8.5 -8.7 -8.7 -9.2 0.27", "55 (4 O) 1.93 2.06 17.6 18.0 17.9 17.6 0.57", "56 (4 O) 1.94 2.00 29.5 30.1 30.0 29.1 0.22", "57 (4 O) 1.97 2.15 21.6 22.1 22.0 22.7 0.82", "58 (4 O) 1.93 2.00 20.7 21.2 21.1 20.9 0.43", "59 (4 O) 1.90 2.06 26.1 26.5 26.6 27.0 0.36", "60 (4 O) 1.85 2.05 -26.2 -26.5 -27.7 -27.0 0.63", "61 (4 O) 1.93 2.05 17.5 18.0 17.9 18.4 0.64", "62 (5 O) 2.00 2.17 -16.6 -17.0 -17.0 -17.2 0.90", "63 (4 O) 1.96 2.04 15.7 16.1 16.1 15.8 0.24", "64 (5 O) 2.02 2.20 24.5 25.1 24.6 25.5 0.37", "65 (4 O) 1.92 2.04 28.9 29.4 29.3 29.5 0.21", "66 (4 O) 1.88 2.07 -30.8 -31.1 -32.1 -31.2 0.33", "67 (4 O) 1.90 2.06 30.4 31.0 30.8 31.2 0.55", "68 (5 O) 1.98 2.17 21.4 21.8 21.6 21.5 0.18", "69 (4 O) 1.94 2.02 19.2 19.5 19.4 20.0 0.28", "70 (4 O) 1.94 2.03 13.4 13.7 13.7 13.4 0.24", "71 (4 O) 1.92 2.06 21.0 21.5 21.2 21.8 0.54"], "mean_size_of_C_Q_MHz": {"all": {"r²SCAN": 22.3, "LAK": 22.8, "HSE06": 22.8, "semicore r²SCAN": 23.0}, "the 30 with 4 O": {"r²SCAN": 23.3, "LAK": 23.7, "HSE06": 23.7, "semicore r²SCAN": 24.0}, "the 5 with 5 O": {"r²SCAN": 19.5, "LAK": 20.0, "HSE06": 19.9, "semicore r²SCAN": 20.0}}}, "¹⁷O": {"columns": "the atom (and its neighbours), its shortest and longest bonds in Å, C_Q in MHz in r²SCAN, LAK, HSE06 and semicore r²SCAN, and η in r²SCAN", "rows": ["72 (In2Zn2) 2.00 2.24 -2.24 -2.12 -2.41 -2.25 0.95", "73 (In3) 2.10 2.16 2.30 2.11 2.45 2.30 0.28", "74 (In2Zn2) 1.99 2.20 1.80 1.72 1.88 1.79 0.58", "75 (Zn4) 1.94 2.03 2.83 2.66 2.95 2.82 0.40", "76 (In3Zn) 1.94 2.24 2.59 2.54 2.64 2.58 0.71", "77 (InZn3) 1.86 2.09 1.36 1.25 1.45 1.36 0.51", "78 (In2Zn2) 2.00 2.23 -1.50 -1.38 -1.68 -1.50 0.83", "79 (In2Zn2) 1.99 2.17 -2.72 -2.50 -3.01 -2.73 0.98", "80 (In3Zn) 2.06 2.22 -1.56 -1.34 -1.76 -1.57 0.54", "81 (In2Zn2) 1.94 2.21 -1.53 -1.41 -1.60 -1.51 0.32", "82 (In3) 2.08 2.15 5.37 4.88 5.76 5.36 0.33", "83 (In2Zn2) 1.92 2.17 2.05 1.89 2.19 2.04 0.48", "84 (In2Zn2) 2.01 2.28 1.62 1.51 1.73 1.61 0.67", "85 (In3Zn) 2.15 2.20 -3.57 -3.40 -3.66 -3.55 0.96", "86 (In2Zn2) 1.88 2.23 -1.28 -1.16 -1.35 -1.27 0.57", "87 (InZn3) 1.96 2.13 -2.11 -1.97 -2.26 -2.11 0.92", "88 (In2Zn) 1.94 2.21 4.20 3.89 4.48 4.20 0.51", "89 (In2Zn2) 1.94 2.31 3.35 3.10 3.51 3.35 0.57", "90 (In2Zn) 1.93 2.19 5.09 4.77 5.31 5.09 0.23", "91 (In3Zn) 2.09 2.19 1.31 1.18 1.49 1.30 0.06", "92 (In3Zn) 2.05 2.22 -3.05 -2.82 -3.25 -3.03 0.91", "93 (In3Zn2) 2.06 2.29 1.24 1.06 1.33 1.23 0.27", "94 (InZn3) 1.90 2.16 3.17 3.05 3.25 3.16 0.79", "95 (In2Zn2) 1.98 2.19 2.73 2.58 2.88 2.71 0.43", "96 (In2Zn2) 1.98 2.27 -1.93 -1.78 -2.05 -1.92 0.64", "97 (InZn3) 1.99 2.18 3.33 3.13 3.52 3.33 0.74", "98 (In2Zn2) 1.96 2.26 -1.43 -1.34 -1.54 -1.43 0.24", "99 (In2Zn2) 1.93 2.26 2.56 2.39 2.68 2.55 0.57", "100 (In3Zn) 2.00 2.31 -2.90 2.78 -3.15 -2.90 0.97", "101 (In3Zn) 2.02 2.24 2.34 2.20 2.39 2.32 0.59", "102 (InZn3) 1.95 2.14 1.50 1.44 1.58 1.50 0.77", "103 (In2Zn2) 1.98 2.39 -1.91 -1.74 -2.11 -1.92 0.08", "104 (In2Zn2) 1.96 2.22 2.00 1.88 2.09 1.98 0.91", "105 (In2Zn2) 2.00 2.29 -2.88 -2.71 -3.04 -2.87 0.62", "106 (In3Zn) 1.98 2.24 2.46 2.37 2.51 2.44 0.83", "107 (In2Zn2) 1.97 2.24 3.25 3.03 3.41 3.25 0.89", "108 (In4) 2.05 2.35 1.98 1.79 2.16 1.98 0.18", "109 (InZn3) 1.93 2.12 -2.66 -2.48 -2.82 -2.65 0.49", "110 (In3Zn) 2.09 2.22 -3.11 -2.90 -3.30 -3.08 0.59", "111 (In4) 2.11 2.27 -2.13 -2.02 -2.25 -2.11 0.40", "112 (InZn3) 1.99 2.26 4.10 3.86 4.24 4.08 0.38", "113 (In2Zn) 1.89 2.12 4.01 3.80 4.19 4.00 0.37", "114 (InZn3) 1.95 2.17 2.81 2.64 2.89 2.79 0.64", "115 (InZn3) 1.92 2.27 -3.02 -2.88 -3.15 -3.01 0.56", "116 (In2Zn2) 1.98 2.20 3.71 3.55 3.86 3.70 0.44", "117 (In2Zn2) 1.97 2.25 -1.49 -1.36 -1.63 -1.48 0.41", "118 (InZn3) 2.02 2.23 3.17 3.02 3.29 3.17 0.76", "119 (In3Zn) 1.97 2.32 2.49 2.35 2.56 2.47 0.59", "120 (In3Zn2) 2.09 2.32 1.02 0.98 1.05 1.02 0.82", "121 (In2Zn2) 1.98 2.17 3.00 -2.80 3.23 2.99 0.99", "122 (In4) 2.13 2.34 -2.86 -2.64 -3.05 -2.84 0.18", "123 (In2Zn2) 1.95 2.18 2.31 2.20 2.42 2.31 0.50", "124 (In3Zn) 1.97 2.28 -2.75 -2.69 -2.81 -2.73 0.84", "125 (In2Zn2) 1.96 2.23 1.71 1.61 1.81 1.71 0.98", "126 (In3) 2.08 2.13 5.24 4.88 5.55 5.23 0.22", "127 (In3Zn) 2.10 2.24 2.66 2.50 2.81 2.66 0.41", "128 (In3Zn) 2.02 2.37 3.20 3.03 3.32 3.19 0.45", "129 (InZn2) 1.90 2.13 1.95 1.81 2.09 1.94 0.48", "130 (In2Zn2) 1.94 2.30 1.58 1.50 1.72 1.58 0.73", "131 (InZn2) 1.85 2.02 4.88 4.47 5.12 4.89 0.12", "132 (InZn3) 2.04 2.14 -2.53 -2.32 -2.72 -2.52 0.75", "133 (In4) 2.11 2.27 1.94 1.84 2.03 1.92 0.62", "134 (In3) 2.11 2.14 4.13 3.73 4.45 4.13 0.67", "135 (InZn3) 1.92 2.16 -1.87 -1.71 -1.99 -1.86 0.52", "136 (In2Zn) 1.90 2.09 4.96 4.56 5.26 4.95 0.42", "137 (In2Zn2) 1.94 2.17 3.19 2.91 3.38 3.19 0.75", "138 (In2Zn) 1.92 2.12 3.79 3.42 4.00 3.78 0.11", "139 (InZn3) 1.97 2.11 2.37 2.32 -2.57 2.35 0.99", "140 (In3) 2.07 2.14 5.09 4.59 5.43 5.09 0.18", "141 (In2Zn2) 1.95 2.35 -1.64 -1.51 -1.71 -1.64 0.65", "142 (In2Zn2) 1.94 2.10 -2.08 -1.96 -2.22 -2.06 0.66", "143 (In3Zn) 2.00 2.64 1.40 1.40 1.48 1.40 0.56", "144 (In3Zn) 2.06 2.30 -1.86 -1.76 -1.97 -1.86 0.56", "145 (In4) 2.13 2.40 2.31 2.08 2.49 2.31 0.79", "146 (InZn3) 1.90 2.14 -1.68 -1.53 -1.82 -1.68 0.41", "147 (In2Zn2) 1.97 2.27 3.88 3.56 4.11 3.89 0.76", "148 (In2Zn2) 1.95 2.14 1.64 1.57 1.66 1.63 0.75", "149 (In3Zn2) 2.06 2.31 -0.57 -0.48 -0.64 -0.57 0.78", "150 (InZn3) 1.93 2.15 1.61 1.62 1.61 1.61 0.80", "151 (InZn2) 1.93 2.05 -2.08 -1.93 -2.22 -2.07 0.53", "152 (In2Zn2) 2.00 2.20 3.42 3.23 3.58 3.41 0.49", "153 (In2Zn2) 1.97 2.36 2.79 2.58 2.97 2.78 0.19", "154 (In2Zn) 1.88 2.10 4.03 3.82 4.24 4.02 0.73", "155 (In2Zn2) 1.96 2.18 1.97 1.89 2.05 1.96 0.21", "156 (In2Zn2) 2.00 2.13 3.38 3.15 3.56 3.37 0.50", "157 (In2Zn) 1.87 2.28 4.28 3.99 4.52 4.28 0.14", "158 (In3Zn) 1.95 2.21 1.85 1.77 1.87 1.82 0.84", "159 (In4) 2.12 2.22 -1.88 -1.77 -1.99 -1.87 0.43", "160 (InZn3) 1.96 2.11 1.87 1.79 1.92 1.85 0.22", "161 (In4) 2.03 2.32 -4.52 -4.27 -4.74 -4.48 0.43"], "mean_size_of_C_Q_MHz": {"all": {"r²SCAN": 2.64, "LAK": 2.47, "HSE06": 2.79, "semicore r²SCAN": 2.63}, "the 15 with 3 metals": {"r²SCAN": 4.09, "LAK": 3.78, "HSE06": 4.34, "semicore r²SCAN": 4.09}, "the 72 with 4 metals": {"r²SCAN": 2.41, "LAK": 2.26, "HSE06": 2.54, "semicore r²SCAN": 2.4}, "the 3 with 5 metals": {"r²SCAN": 0.94, "LAK": 0.84, "HSE06": 1.01, "semicore r²SCAN": 0.94}}}, "run_times": ["r²SCAN ground state, with core levels and field gradients, in VASP (162 atoms): 517 s on 16 vCPUs (Intel Xeon).", "LAK ground state, with core levels and field gradients, in VASP (162 atoms): 810 s on 16 vCPUs (Intel Xeon).", "HSE06 ground state, with core levels and field gradients, in VASP (162 atoms): 2,560 s on 16 vCPUs (AMD EPYC).", "semicore r²SCAN ground state, with core levels and field gradients, in VASP (162 atoms): 2,848 s on 16 vCPUs (AMD EPYC)."]}